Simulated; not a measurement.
{"formula": "Cr3Mn3B4", "space_group": "Amm2", "property": "magnetic moments under pressure", "method": {"name": "r²SCAN, from cells of slightly less and more volume with the shape and atoms relaxed, at 0 K", "program": "dft", "known_error": "In our tests of r²SCAN on three strongly magnetic metals, the net moment's fall with pressure was within 12% of the measured one in two of them, but three times too small in YFe₂, and in 29 crystals whose d ln m/d ln V was 1 or more, another meta-GGA found no magnetic order in half, and typically differed by a factor of two in the rest."}, "notes": ["The remaining notes are on the crystal's structure and ground state.", "r²SCAN puts the magnetic metals Cr, Fe and Co too low in energy beside many of their compounds, so one that has been made can seem unstable, most of all where that element is among its competing phases.", "r²SCAN can give a metal moments that are too large, or that the real one lacks, and can choose the wrong order."], "structure": {"cell": {"a": 2.943, "b": 7.822, "c": 7.795}, "sites": [["Cr", "2a", 0, 0, 0], ["Cr", "4d", 0, 0.1751, 0.3236], ["Mn", "2a", 0, 0, 0.6495], ["Mn", "4e", 0.5, 0.2483, 0.0726], ["B", "2b", 0.5, 0, 0.2102], ["B", "2b", 0.5, 0, 0.4391], ["B", "4e", 0.5, 0.1149, 0.8215]], "relaxed_in": "r²SCAN", "starting_structure": "a calculated one from the Alexandria database"}, "values": {"log_moment_slope_with_log_volume": 2.42, "hydrostatic_bulk_modulus_GPa": 229}, "ground_state": {"method": "r²SCAN", "program": "dft", "energy_above_hull_meV_per_atom": 35, "magnetic_order": "ferromagnetic"}, "notes_on_the_results": {"notes": ["With 2% less and more volume (steps of 0.02 in ln V), and the shape and atoms relaxed, in the same magnetic order, the pressure changes by +4.83 and −4.35 GPa, which is a bulk modulus of 229 GPa. Each 1% of volume changes a by 0.32%, b by 0.33% and c by 0.35%.", "The integral of the spin density's size, which is 0.92 μB per atom, changes by −4.68% when squeezed and by +5.00% when stretched, so d ln m/d ln V is 2.42. The net moment changes by −0.085 and +0.064 μB per formula unit."]}, "run_times": {"this_property": ["r²SCAN relaxation in a fixed cell, 6 runs (10 atoms, 1,000 k-points, spin-polarised): from 28 s (3 steps) to 74 s (4 steps) on 16 vCPUs, summing to 5.0 min."]}}